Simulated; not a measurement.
{"formula": "Fe2P2O7", "space_group": "P-1", "property": "a calculation that gave no result", "of": {"calculation": "a core-hole calculation", "settings": {"element": "Fe", "functional": "hse06"}}, "method": {"name": "a core-hole calculation in HSE06, for the crystal as relaxed in r²SCAN+U (U = 2.5 eV on Fe)", "program": "dft"}, "notes": ["The remaining notes are on the crystal's structure and ground state.", "In our tests on oxides, the gap in r²SCAN with a U missed measured ones by 0.5 eV on average, and was about as often too wide as too narrow.", "r²SCAN+U can choose the wrong magnetic order, or give one to a crystal that really has none."], "structure": {"cell": {"a": 4.503, "b": 5.253, "c": 5.525, "alpha": 103.7, "beta": 97.93, "gamma": 99.09}, "sites": [["Fe", "2i", 0.4826, 0.318, 0.6991], ["P", "2i", 0.0914, 0.784, 0.7868], ["O", "1a", 0, 0, 0], ["O", "2i", 0.2126, 0.3812, 0.3698], ["O", "2i", 0.2757, 0.9351, 0.6355], ["O", "2i", 0.2786, 0.6223, 0.9195]], "relaxed_in": "r²SCAN+U (U = 2.5 eV on Fe)", "starting_structure": "a measured one from the Crystallography Open Database"}, "ground_state": {"method": "r²SCAN+U", "program": "dft", "energy_above_hull_meV_per_atom": 0, "magnetic_order": "antiferromagnetic"}, "notes_on_the_results": {"notes": ["The supercell needed more memory than a run is given here."]}, "run_times": {"this_calculation": ["HSE06 single point (22 atoms, 32 k-points, spin-polarised): 7.0 min on 16 vCPUs (AMD EPYC).", "PBEsol+U DFPT permittivity and Born charges with their ground state (22 atoms, 40 k-points, spin-polarised): 3.8 min on 16 vCPUs (AMD EPYC).", "pydefect, image-charge correction: 2 s on 4 vCPUs (AMD EPYC).", "HSE06 ΔSCF core-level binding energy from a ground state and a core-hole run, out of memory (88 atoms, 8 k-points, spin-polarised): 10 s on 32 vCPUs (AMD EPYC).", "Together these used 3.0 vCPU-hours."]}}